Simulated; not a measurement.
{"formula": "ZnS", "space_group": "P6_3mc", "property": "point defect", "of": {"defect": "Fe on Zn's site", "site": ["Zn", "2a", 0, 0, 0]}, "method": {"name": "HSE06 supercell at one k-point, with the atoms relaxed from where r²SCAN left them after a search in PBEsol, and corrected for its size, with r²SCAN's changes of energy in a larger supercell of 112 atoms", "program": "VASP 6.6.1, with our DFT code for the band gap and the permittivities, and pydefect 0.10.1 for the correction", "known_error": "Twelve levels of V to Ni in five semiconductors, none an oxide or halide, lay 0.2 eV too near the valence band on average and up to 0.75; those tests had no larger supercell and no relaxation in the hybrid."}, "notes": ["Where Fe has a partly filled d or f shell, its levels are less sure, since its starting structures and spins are r²SCAN's, and a hybrid too can misplace such a shell.", "An electron that might trap itself beside it wasn't sought. Only the nearest neighbours are listed, so longer bonds may be left out. An element's sites are numbered in the order in which the structure lists them.", "The remaining notes are on the crystal's structure and ground state.", "The gap in r²SCAN is typically 20 to 30% too narrow, by our tests."], "caution": "Some of these results are doubtful; see the notes after them.", "values": {"host_band_gap_eV": 3.4, "stable_charges": [1, 0, -1], "transition_levels": [{"charges": "+1/0", "above_valence_band_eV": 0.62, "below_conduction_band_eV": 2.79}, {"charges": "0/-1", "above_valence_band_eV": 3.24, "below_conduction_band_eV": 0.16}], "capture_of_a_carrier": {"charge_before": 1, "captures": "electron", "zero_phonon_line_eV": 2.79, "relaxation_energy_eV": 0.33, "mean_phonon_energy_meV": 38, "huang_rhys_factor": null, "classical_barrier_to_nonradiative_capture_eV": null, "emission_peak_if_radiative_eV": 2.46, "emission_width_at_300_K_eV": 0.34}}, "measured": ["Measured on ZnS (phase not stated): defect level above the valence band 2.01 eV (for Fe, donor (0/+), substitutional on cation site).", "Measured on ZnS (phase not stated): defect level above the valence band 1.75 eV (for Fe, single donor (0/+))."], "structure": {"cell": {"a": 3.809, "c": 12.466}, "sites": [["Zn", "2a", 0, 0, 0], ["Zn", "2b", "1/3", "2/3", 0.2499], ["S", "2a", 0, 0, 0.1871], ["S", "2b", "1/3", "2/3", 0.4375]], "relaxed_in": "r²SCAN", "starting_structure": "a measured one from the Crystallography Open Database"}, "ground_state": {"method": "r²SCAN", "program": "our DFT code", "energy_above_hull_meV_per_atom": 0, "magnetic_order": "none"}, "notes_on_the_results": {"notes": ["Charges from +2 to −2 were calculated, in a supercell of 56 atoms whose images lie 10.1 Å apart. There, at one mean-value k-point, away from Γ, VASP relaxed 63 defect structures with PBEsol, and then, with r²SCAN, the best at each charge that the defect held. A relaxation stops, often at its first step in the second functional, once it is predicted to gain under 4 meV more in the first or 8 meV in the second, and that gain is counted. One that runs out of steps may have up to 50 meV left. The size correction (after Kumagai and Oba) uses a static permittivity of 8.4 to 8.6 by axis. Each of two sites of Zn had its own search through the charges. The numbers here are for the site Zn1, on which the defect costs least in r²SCAN, to within 0.1 eV, in mid-gap.", "VASP then relaxed the perfect cell and four of the defect's structures in HSE06, on the same lattice. The perfect cell's atoms moved by up to 0.01 Å, which gained 0.00 eV, and the defect's structures were given the same moves beforehand. The valence-band top is the perfect cell's highest level, moved by r²SCAN's step from its k-point to the true top, and the gap of 3.4 eV is HSE06's by our DFT code.", "With r²SCAN, VASP also relaxed the states that are stable or nearly so in a larger supercell, of 112 atoms whose images lie 13.2 Å apart, and corrected them likewise. That changed their energies by 0.00 eV at +1, +0.01 eV at 0 and −0.01 eV at −1. HSE06 wasn't run in that cell, and its energies at those charges are given the same changes.", "As the Fermi level rises through the gap, the defect's charge goes from +1 to 0, then −1. (+1/0) lies 0.62 eV above the valence-band top and 2.79 eV below the conduction-band bottom. (0/−1) lies 3.24 eV above the valence-band top and 0.16 eV below the conduction-band bottom.", "Counting from the valence-band top, the study from r²SCAN's energies, in the same gap, has (+1/0) at 1.09 eV; (0/−1) at 2.88 eV.", "At a charge of 0, with four unpaired electrons and 96% of the atoms' spin on one Fe, it has 4 S at 2.35 Å, where Zn had 4 S at 2.33 Å. At a charge of −1, with three unpaired electrons and 99% of the atoms' spin on one Fe, it has 4 S at 2.34 Å, where Zn had 4 S at 2.33 Å. At a charge of +1, with five unpaired electrons and 86% of the atoms' spin on one Fe, it has 4 S at 2.29 Å, where Zn had 4 S at 2.33 Å.", "The defect's own relaxation in HSE06 gained 0.03 eV at +2, 0.02 eV at +1, 0.01 eV at 0 and 0.03 eV at −1.", "At a charge of +1 the defect can capture an electron from the conduction-band bottom, which frees 2.79 eV. The atoms then move, by 1.4 amu^½ Å in mass-weighted distance, and give 0.33 eV to phonons, so the emission peaks at 2.46 eV. Of that relaxation, 0.13 eV is the correction for the cell's size, mostly for the ions' polarisation beyond it. The motion and its forces are only those within the cell. By the forces that set off that motion, the phonons' mean energy is 38 meV. That makes the band 0.27 eV wide at half its height in the cold, and 0.34 eV at 300 K. The classical barrier to capture and the Huang–Rhys factor are too sensitive to the small forces that were left on the initial structure to be given. Any error in HSE06's gap passes into these energies. Stiff modes rule the phonons' mean energy, so a Huang–Rhys factor made from it would be a lower bound. This isn't the light of a transition within Fe's own d or f shells, which wasn't calculated. In our one test, HSE06 put the emission of C in GaN 0.6 eV too low.", "The levels on the other site are only for information, and are from r²SCAN's energies in the first supercell, counted from HSE06's valence-band top. On Zn2 it costs as much in mid-gap, and has (+1/0) at 1.09 eV; (0/−1) at 2.92 eV.", "HSE06 often makes so wide a gap too narrow, by a few tenths of an eV or, in the widest, by over 2 eV, so levels may lie further from one edge or both than is given, and one just inside the true gap may be missed.", "Another form of this crystal is 1 meV per atom lower, so this one may be unstable to a distortion that this supercell can't hold.", "At least one of VASP's SCFs in the hybrid diverged. Our script discards such an SCF and tries again, with gentler mixing or else by direct minimisation (ALGO = All), which the inputs here may not show. A retry can fail too, or end in an electronic state that isn't the lowest."]}, "run_times": {"this_property": ["Our DFT code, r²SCAN single point (8 atoms, 72 k-points): 7 s on 4 vCPUs (AMD EPYC).", "Our DFT code, HSE06 single point (8 atoms, 72 k-points): 16 s on 16 vCPUs (AMD EPYC).", "Our DFT code, r²SCAN single point with band energies (8 atoms, 192 k-points, bands at 4 k-points): 6 s on 4 vCPUs (AMD EPYC).", "Our DFT code, r²SCAN DFPT Γ-point phonons, permittivity and Born charges with their ground state (8 atoms, 147 k-points, further k-points of its own for the field's response): 23 s on 16 vCPUs (AMD EPYC).", "pydefect, finite-size charge corrections, 73 runs: 2 to 3 s each on 4 vCPUs, summing to 2.7 min.", "Its runs, timed or not, include those on the perfect crystal, and the semilocal search for the defect's structures."]}}